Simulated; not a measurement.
{"formula": "LaCeO2Te", "space_group": "I4mm", "property": "electric field gradients and quadrupole couplings", "method": {"name": "r²SCAN", "program": "dft", "known_error": "In our tests on 74 crystals, none a known magnet or with a U, 83 quadrupole couplings lay typically 10% from the measured ones, but small ones can be far off, and in four salts with nearly degenerate d orbitals Fe's Mössbauer splittings were mostly 1.6 to 3 times too large."}, "notes": ["The gradients are for atoms at rest. Vzz is the tensor's principal value of largest size. A coupling is the size of eQVzz/h, for the isotope's tabulated quadrupole moment Q (Stone, IAEA, INDC(NDS)-0833, 2021).", "Spin–orbit coupling is left out, which can move the gradients at and beside Ce and Te. In our tests it moved some heavy elements' by next to nothing, and Bi's in Bi₂Se₃ by over half.", "The remaining notes are on the crystal's structure and ground state.", "r²SCAN leaves the 4f electron of trivalent Ce at the Fermi level, which can make an insulator a metal. A partly filled 4f shell has several states in r²SCAN, and a calculation can end in one that is up to 0.1 eV per atom above the lowest.", "Beside the open 4f shell of trivalent Ce, Eu or Yb, the gap in r²SCAN usually opens at the 4f levels, and was 4 to 8 times too narrow in our tests on five oxides.", "r²SCAN can choose the wrong magnetic order, or give one to a crystal that really has none."], "caution": "Some of these results are doubtful; see the notes after them.", "structure": {"cell": {"a": 4.105, "c": 13.071}, "sites": [["La", "2a", 0, 0, 0], ["Ce", "2a", 0, 0, 0.3177], ["O", "4b", 0, 0.5, 0.4069], ["Te", "2a", 0, 0, 0.6591]], "relaxed_in": "r²SCAN", "starting_structure": "a calculated one from the Open Quantum Materials Database"}, "values": {"sites": {"La": {"Vzz_1e21_V_per_m2": 8.58, "asymmetry": 0.06, "Vzz_axis": "along c", "isotope": "139La", "quadrupole_coupling_size_MHz": 42.7, "highest_NQR_line_MHz": 9.15}, "Ce": {"Vzz_1e21_V_per_m2": null}, "O": {"Vzz_1e21_V_per_m2": -0.54, "asymmetry": 0.86, "isotope": "17O", "quadrupole_coupling_size_MHz": 0.335, "highest_NQR_line_MHz": 0.091}, "Te": {"Vzz_1e21_V_per_m2": -0.54, "asymmetry": 0.51}}}, "ground_state": {"method": "r²SCAN", "program": "dft", "energy_above_hull_meV_per_atom": 1, "magnetic_order": "ferromagnetic", "kind_of_order_is_decided_in_this_method": false}, "notes_on_the_results": {"notes": ["In 10²¹ V/m², Vzz comes out as +7.22 (asymmetry 0.20) at Ce. That isn't given as a value, since the f shell may be partly filled, and this calculation can't be relied on for which of its orbitals are filled.", "The gradients are those of the magnetic state, whose order, uneven filling of the orbitals or slight distortion can give a site a gradient or an asymmetry that the structure's symmetry forbids. Where it makes a site's atoms differ, the largest is given. Vzz runs from −0.54 to +0.54 at O. An NQR line leaves out the hyperfine field of that order, which would split it.", "Where the asymmetry is near 1, Vzz's sign and axis say little.", "The remaining notes are on the crystal's structure and ground state.", "The magnetic order is undecided, since an order that lay near or below parallel spins in rougher runs has no final run on this structure.", "A distortion to a lower symmetry strains the crystal by up to 0.3% and shifts atoms by up to 0.03 Å, which is averaged out in the structure that is given."]}, "run_times": {"this_property": ["r²SCAN single point with electric field gradients (10 atoms, 200 k-points, spin-polarised): 1.8 min on 16 vCPUs (Intel Xeon)."]}}